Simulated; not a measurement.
{"formula": "Sr3TeSe2", "space_group": "P-3m1", "property": "Bader charges", "method": {"name": "r²SCAN+rVV10, with Bader's analysis of the density", "program": "our DFT code", "known_error": "In our tests on over 100 crystals, our DFT code's and VASP's mean charges of an element differed by 0.01 e in the median, and by about 0.3 e at most, in perchlorates, where our DFT code's match a calculation with all the electrons."}, "notes": ["A Bader charge is not an oxidation state: in a salt it's usually smaller, and in an alloy it also counts how the atoms share the space.", "Our own script averages the atoms' charges, and gives any maximum of the density on a bond between two like atoms of a non-metal or metalloid to those atoms.", "The values leave out spin–orbit coupling.", "The remaining notes are on the crystal's structure and ground state.", "The gap in r²SCAN+rVV10 is typically 20 to 30% too narrow, by our tests.", "With spin–orbit coupling a gap in r²SCAN+rVV10 is usually too narrow, so it needn't be nearer the real one than the gap without."], "structure": {"cell": {"a": 4.51, "c": 11.07}, "sites": [["Sr", "1a", 0, 0, 0], ["Sr", "2d", "1/3", "2/3", 0.3195], ["Te", "1b", 0, 0, 0.5], ["Se", "2d", "1/3", "2/3", 0.8403]], "relaxed_in": "r²SCAN+rVV10", "starting_structure": "a calculated one from the Open Quantum Materials Database"}, "values": {"mean_charges_e": {"Sr": 1.5, "Te": -1.46, "Se": -1.51}, "mean_basin_volumes_Å3": {"Sr": 19.9, "Te": 50.2, "Se": 42.5}}, "ground_state": {"method": "r²SCAN+rVV10", "program": "our DFT code", "energy_above_hull_meV_per_atom": 15, "magnetic_order": "none"}, "run_times": {"this_property": ["Our DFT code, r²SCAN+rVV10 single point with Bader charges (6 atoms, 243 k-points): 12 s on 4 vCPUs (AMD EPYC)."]}}